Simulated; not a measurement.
{"material": "amorphous Ge₃₃S₃₁Te₂₉Se₇", "family": "infrared chalcogenide glasses", "design": {"base": "Ge", "second": "S", "second_percent": 31, "third": "Se", "third_percent": 7, "fourth": "Te", "fourth_percent": 29}, "nominal_atomic_percent": {"Ge": 33.0, "S": 31.0, "Se": 7.0, "Te": 29.0}, "method": "A learned potential (a NEP) cooled 6 melts of about 100 atoms (starting temperature 1200 K) at 0.7 K/ps, under 0.3 GPa, and another, PET-MAD, annealed them. r²SCAN+rVV10 then relaxed each glass's atoms and volume at 0 K. The melts were cooled under a load, which was chosen to bring six trial glasses near their measured densities. So fast a quench leaves more disorder than a real glass has, and the composition may really crystallise or unmix. VASP then calculated the cells in r²SCAN+rVV10 at one k-point, without spin. A cell counts as relaxed if no force is over 0.15 eV/Å. A learned potential proposes how the ions follow a strain or a field, and directions in which it slides are pinned. That can leave one cell's modulus a fifth too high. The moduli are Voigt's averages, an upper bound. Neighbours are counted within 0.4 Å of the sum of their covalent radii but not across four-membered rings, and their means are over the atoms. The mean bond length averages each kind of bond's median. The formation energy is from the elements' crystals and molecules, whose runs had their own cutoff and k-meshes, with no correction. The electrons' responses are plain r²SCAN's. The spectrum is of independent electrons on a finer mesh, with the empty bands raised by HSE06's shift. Tauc's line is fitted where α is 100,000 to 400,000 per cm. The index is at 1550 nm, from that spectrum alone. The index leaves out the defects' absorption, below the Tauc gap or under 0.25 eV in r²SCAN. A nearly gapless cell's index can be a fifth from the others'.", "check_against_measurements": {"summary": "Against measurements on chalcogenide films and glasses, this method's mean error, and its root-mean-square error in a change, were: density 3% low and 4% (32 cases, and 1 with no value); Young's modulus 14% low and 20% (32 cases); index 7% high and 11% (18 cases); dielectric constant κ 4% high and 24% (8 cases, and 2 with no value); Tauc gap 22% low and 29% (27 cases). Over amorphous materials of all sorts, they were 1% high and 2% for 50 bond lengths, and 1% high and 13% for 53 coordination numbers. Between like materials the Tauc gap did no better than predicting no change. There were too few cases to judge dielectric constant κ. No formation energy or thermal conductivity was compared.", "properties": {"density": {"bar": "met", "least_change_taken_as_resolved": "10%"}, "Young's modulus": {"bar": "missed, with an error in a change of 20%, against a bar of 13% and 44% for predicting no change", "least_change_taken_as_resolved": "22%"}, "refractive index": {"bar": "missed, with an error in a change of 11%, against a bar of 3.5% and 22% for predicting no change", "least_change_taken_as_resolved": "13%"}, "mean bond length": {"bar": "missed, with an error in a change of 2.7% among films, against a bar of 2% and 22% for predicting no change", "least_change_taken_as_resolved": "4%"}, "mean coordination number": {"bar": "missed, with an error in a change of 13% (15% among films), against a bar of 10% and 69% for predicting no change", "least_change_taken_as_resolved": "17%"}}, "failed": {"Tauc gap, between like materials": "an error in a change of 29%, against a bar of 9% and 24% for predicting no change"}}, "remarks": ["Tauc's line is fitted to the cells' mean r²SCAN spectrum of independent electrons, raised by that much, where α is 100,000 to 400,000 cm⁻¹."], "density_g_per_cm3": {"mean": 4.154, "standard_error": 0.041, "cells": 6}, "youngs_modulus_gpa": {"mean": 20.141, "standard_error": 0.911, "cells": 6}, "refractive_index": {"mean": 3.099, "standard_error": 0.103, "cells": 4}, "static_dielectric_constant": {"mean": 14.816, "standard_error": 0.956, "cells": 3}, "tauc_gap_ev": {"mean": 0.836, "standard_error": 0.116, "cells": 4}, "mean_coordination": {"mean": 2.67, "standard_error": 0.007, "cells": 6}, "mean_bond_length_angstrom": {"mean": 2.43, "standard_error": 0.002, "cells": 6}, "formation_energy_ev_per_atom": {"mean": -0.126, "standard_error": 0.002, "cells": 6}, "reuss_lower_bound_on_youngs_modulus_gpa": 16.895, "neighbours": {"Ge": {"Ge": {"number": 0.232, "median_distance_angstrom": 2.496}, "S": {"number": 1.894, "median_distance_angstrom": 2.246}, "Se": {"number": 0.429, "median_distance_angstrom": 2.382}, "Te": {"number": 1.278, "median_distance_angstrom": 2.621}}, "S": {"Ge": {"number": 2.016, "median_distance_angstrom": 2.246}}, "Se": {"Ge": {"number": 2.024, "median_distance_angstrom": 2.382}, "Te": {"number": 0.024, "median_distance_angstrom": 2.648}}, "Te": {"Ge": {"number": 1.454, "median_distance_angstrom": 2.621}, "Te": {"number": 0.713, "median_distance_angstrom": 2.809}}}, "spectrum": {"note": "Near and below the gap it includes the defect states that so fast a quench leaves.", "photon_energy_ev": [0.3, 0.8, 1.3, 1.8, 2.3, 2.8, 3.3, 3.8], "epsilon_2": [0.0, 0.191, 1.643, 3.973, 5.787, 6.57, 7.029, 7.358]}, "notes_on_the_results": {"remarks": ["Cell 4 gave no response to a field. Its Born charges missed their sum rule by over 0.1 e an atom, as a stalled run's can, and it is left out.", "HSE06's highest filled and lowest empty levels at Γ, which may be a defect's, lie 0.83, 0.93, 1.08, 1.15 eV apart in the cells. It puts the six levels on each side of the gap 0.43 eV further apart, on average, than r²SCAN does.", "The cells' own indices are 3.324, 3.138, 3.094, 2.820, and those cells' mean density is 4.150 g/cm³."]}, "run_times": ["melt and quench on a learned NEP in LAMMPS, and an anneal on PET-MAD-S 1.6, 6 runs (100 atoms): 1,180 to 1,646 s each on 4 vCPUs (AMD EPYC, Intel Xeon).", "r²SCAN+rVV10 relaxation in VASP, 6 runs (100 atoms): 766 to 3,924 s each on 16 vCPUs (AMD EPYC, Intel Xeon).", "r²SCAN response to a field in VASP, 4 runs (100 atoms): 1,751 to 3,353 s each on 16 vCPUs (AMD EPYC, Intel Xeon).", "r²SCAN+rVV10 force constants in VASP, 3 runs (100 atoms): 588 to 945 s each on 16 vCPUs (AMD EPYC, Intel Xeon).", "r²SCAN+rVV10 elastic constants in VASP, 6 runs (100 atoms): 1,063 to 2,094 s each on 16 vCPUs (AMD EPYC, Intel Xeon).", "HSE06 levels in VASP, 4 runs (100 atoms): 194 to 252 s each on 16 vCPUs (AMD EPYC).", "r²SCAN optical spectrum in VASP, 4 runs (100 atoms): 437 to 1,415 s each on 16 vCPUs (AMD EPYC, Intel Xeon)."]}